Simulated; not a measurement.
{"step": "SiF2I2* → SiF2I* + I*", "face": "IrSi(011)", "about": "Part of a network of reactions for the thermal atomic layer deposition of IrSi on itself. The slab was cut from the crystal at rev-vdW-DF2's lattice (a = 5.556, b = 3.295, c = 6.265 Å), and is 7.4 Å thick, with its lowest 50% of atoms held and Si outermost. In rev-vdW-DF2 it had the lowest surface energy, by only 1 to 3%, of 38 endings of 9 low-index faces that aren't polar, each in its smallest cell, at chemical potentials midway between those of the film's equilibria with its two neighbouring solids. In rev-vdW-DF2's tests of this slab with Cl, CO and an adatom, a finer k-mesh than the energies' moved an energy of adsorption by up to 0.03 eV (1.6%), and more held layers by 0.07 eV (4.1%), where the percentages are of those energies' mean size.", "method": "Plane-wave PAW DFT in our DFT code. rev-vdW-DF2 made the structures and vibrations, from starts that learned potentials proposed, and r²SCAN+rVV10, optB88-vdW and RPBE are single points on those structures. optB88-vdW is close kin to rev-vdW-DF2, so their agreement shows little, and RPBE has no dispersion, so it binds large fragments too weakly. A star marks what is adsorbed. Each fragment is alone in its cell on a clean face, where a film that grows is crowded and rough. Energies are electronic, with no zero-point energy unless they say so. The slab is Ir48Si48, with its lowest 48 atoms held, in a cell of 1.57 nm² by 25 Å, with a dipole correction. Its k-mesh is 2×2 shifted for structures and 2×2 shifted for energies, which are extrapolated from a Gaussian smearing of 0.2 eV. Each energy had a search for lower electronic states. rev-vdW-DF2's also tested for a magnet, and the other methods have spin only where it found one. Wavenumbers are with the slab held still, so by the reduced mass the stretch of a bond to one of its atoms is too low, by up to about half where that atom is much the lighter. Reactants and products are each at their lowest found, and apart, from runs that aren't among those timed here. For a metal complex that any cycle doses, a whole silane, H2, O2, O3 and N2O, that is only among the forms in which it lands from the gas. Free molecules and solids were relaxed in rev-vdW-DF2 too, in cells and meshes of their own, and each method has one cutoff for them and the slab. Atoms count as bonded within 1.22 times the sum of their covalent radii plus 0.1 Å, and hollows of different stacking aren't told apart.", "search": "The learned potential PET-MAD began 18 scans and 40 guesses with the bonds half made, and refined the lowest, which it also tried at 24 other places. Another learned potential climbed from 32 copies of the lowest tops. DFT tried 4 of the lowest paths, and a lower one may exist. Moves between sites and conformers are taken to be faster than the step. One calculator jumped between all these structures, which is the likely cause of any warning on its trajectory's energy.", "known_errors": ["Against 15 barriers of small molecules on Ru, Rh, Ir and NiAl, derived from measurements (three are those of functionals that match molecular beams, one of them RPBE), the mean absolute error was 0.41 eV (46% of the mean size) in rev-vdW-DF2, 0.50 (55%) in r²SCAN+rVV10, 0.35 (39%) in optB88-vdW and 0.16 (18%) in RPBE. On average rev-vdW-DF2 put the 7 from the gas 0.56 eV (77%) too low, the 5 splittings on the surface 0.29 eV (31%) too low and the 3 recombinations 0.28 eV (22%) too high. In rev-vdW-DF2, 29 differences between them of over 0.2 eV (0.87 on average) were 58% off, and 86% had the right sign. So rev-vdW-DF2 missed our pass mark (0.2 eV and 25%, with differences under 50% off and 85% right in sign). RPBE met it. Trends between faces are barely tested. No measured case had a halogen, a precursor or a large ligand, or was on Mo or a silicide.", "A random 162 steps were searched again on PET-MAD alone, about three times as hard and from another seed. In rev-vdW-DF2 its top was over 0.1 eV lower (about 14% of a typical barrier) in 24, and that much higher in 11. Only 10 of the lower ones were converged saddles that lead to the products, and those were at most 0.5 eV lower.", "As a test of the program alone, VASP made r²SCAN+rVV10 single points on the same structures for 1099 steps of smaller fragments without spin. Its barriers differed from our DFT code's by a mean 0.004 eV (0.6% of their mean size), and by at most 0.03."], "outcome": "The top is a saddle that was converged on DFT's forces, with a negative curvature along its mode. DFT relaxations from its two sides gave the structures before and after it. Those could stop at 0.05 eV/Å, so either may be a shelf and no true minimum.", "top_above_the_reactants_eV": {"rev-vdW-DF2": 0.12, "r²SCAN+rVV10": 0.29, "optB88-vdW": 0.19, "RPBE": 0.19, "range": "0.17 eV, 86% of their mean size (0.17 eV without RPBE)"}, "top_above_the_free_molecule_eV": {"rev-vdW-DF2": -0.5, "r²SCAN+rVV10": -0.42, "optB88-vdW": -0.54, "RPBE": 0.58, "range": "1.12 eV, 220% of their mean size (0.12 eV without RPBE)", "signs": "differ, but only by RPBE's"}, "reaction_energy_eV": {"rev-vdW-DF2": -1.86, "r²SCAN+rVV10": -2.12, "optB88-vdW": -1.77, "RPBE": -1.81, "range": "0.35 eV, 19% of their mean size (0.35 eV without RPBE)", "signs": "agree"}, "rates": {"about": "By transition-state theory, at kT/h over the highest in free energy of the top and the two sides, with no tunnelling, diffusion or count of equivalent paths. Where two fragments meet, a constant is per site, and is to be multiplied by both coverages. The adsorbate's atoms vibrate harmonically on a rigid slab, with imaginary modes and those under 50 cm⁻¹ raised to that, which understates the entropy of what is loosely bound.", "°C": [200, 300, 400], "forward": {"rev-vdW-DF2_zero_point_change_to_the_top_eV": -0.04, "rev-vdW-DF2_prefactor_over_the_top_at_300_°C_per_s": "6.9e+12", "log10_rate_constant_per_s": {"rev-vdW-DF2": [11.9, 12.1, 12.3], "r²SCAN+rVV10": [10.2, 10.7, 11.0], "optB88-vdW": [11.2, 11.5, 11.8], "RPBE": [11.1, 11.5, 11.7], "range": [1.7, 1.4, 1.3], "range_without_RPBE": [1.7, 1.4, 1.3]}}, "backward": {"rev-vdW-DF2_zero_point_change_to_the_top_eV": -0.03, "rev-vdW-DF2_prefactor_over_the_top_at_300_°C_per_s": "1.4e+13", "log10_rate_constant_per_s": {"rev-vdW-DF2": [-7.6, -4.0, -1.4], "r²SCAN+rVV10": [-12.2, -7.7, -4.6], "optB88-vdW": [-7.5, -3.8, -1.3], "RPBE": [-7.9, -4.2, -1.6], "range": [4.7, 3.9, 3.3], "range_without_RPBE": [4.7, 3.9, 3.3]}}, "from_the_gas": {"about": "Of an ideal gas that is trapped at every collision, and then either leaves or takes this step, on 15 sites a nm².", "collisions_per_site_and_s_at_10_Pa": [4500.0, 4100.0, 3800.0], "log10_chance_per_collision": {"rev-vdW-DF2": [0.0, -0.2, -0.5], "r²SCAN+rVV10": [-0.2, -0.6, -0.9], "optB88-vdW": [0.0, -0.1, -0.3], "RPBE": [-10.6, -9.3, -8.4], "range": [10.6, 9.2, 8.1], "range_without_RPBE": [0.2, 0.5, 0.6]}}}, "in_rev-vdW-DF2": {"apart": {"SiF2I2*": "no bond to the slab", "SiF2I*": "Si to 1 Ir; I to 1 Si", "I*": "I to 1 Si"}, "along_the_path": {"before": {"eV_against_the_top_on_the_structures_mesh": -0.14, "parting_Si2–I4_Å": 2.47, "bonded": "I to 1 Ir"}, "top": {"eV_against_the_top_on_the_structures_mesh": 0.0, "parting_Si2–I4_Å": 2.87, "bonded": "I to 2 Ir; I to 1 Si"}, "after": {"eV_against_the_top_on_the_structures_mesh": -0.21, "parting_Si2–I4_Å": 3.64, "bonded": "F to 1 Si; I to 2 Ir and 1 Si; I to 1 Si"}}, "at_the_top": {"bonds_to_the_slab_Å": {"I4–Ir(s)": [2.79, 2.92], "I5–Si(s)": [2.67]}, "own_bonds_Å": {"F1–Si2": 1.61, "Si2–F3": 1.62, "Si2–I4": 2.87, "Si2–I5": 2.73}, "bader_charge_e": -0.26, "bader_charges_e": {"F1": -0.85, "Si2": 1.83, "F3": -0.86, "I4": -0.05, "I5": -0.32}, "work_function_eV": {"clean": 4.95, "with_it": 5.05}, "d_band_centre_of_the_bonded_atoms_when_clean_eV": -2.11, "largest_move_of_a_slab_atom_Å": 0.14, "wavenumbers_cm-1": "37i 27 31 40 49 68 90 95 106 110 133 279 320 763 826", "structure_Å": "F1 0.00 0.00 5.21; Si2 -0.25 0.16 3.63; F3 1.09 0.92 3.11; I4 -2.22 1.23 1.83; I5 0.26 -2.37 2.72; Ir(s) -2.94 2.32 -0.79; Ir(s) -0.87 0.38 -0.46; Si(s) -0.15 -1.86 0.12"}}, "notes": ["SiF2I2* is taken as it lands from the gas, with no full bond from its Si to the slab. A form with one may be much lower, and may be the one in which it lands on another face.", "In RPBE the reactant lies above the free molecule at this structure, so that method's rates here mean little."], "run_times": ["a search for a fragment's poses with the learned potential PET-MAD (101 atoms): 680 s on 16 vCPUs (Intel Xeon).", "a search for a step's saddles with the learned potential PET-MAD (101 atoms): 1,697 s on 16 vCPUs (AMD EPYC).", "rev-vdW-DF2 search for a saddle and its ends in our DFT code, with the learned potential PET-MAD choosing the steps, 2 runs (101 atoms): 450 to 1,226 s each on 16 vCPUs (AMD EPYC, Intel Xeon).", "rev-vdW-DF2 relaxation of a slab in our DFT code (96 atoms): 55 s on 16 vCPUs (AMD EPYC).", "rev-vdW-DF2 single point on a slab in our DFT code, with a search for lower electronic states, 3 runs (96 to 101 atoms): 29 to 367 s each on 16 vCPUs (AMD EPYC, Intel Xeon).", "r²SCAN+rVV10 single point on a slab in our DFT code, with a search for lower electronic states, 2 runs (96 to 101 atoms): 116 to 194 s each on 16 vCPUs (AMD EPYC).", "optB88-vdW single point on a slab in our DFT code, with a search for lower electronic states, 2 runs (96 to 101 atoms): 31 to 39 s each on 16 vCPUs (AMD EPYC).", "RPBE single point on a slab in our DFT code, with a search for lower electronic states, 2 runs (96 to 101 atoms): 21 to 91 s each on 16 vCPUs (AMD EPYC, Intel Xeon).", "searches for saddles and their ends with a learned potential, and not DFT (101 atoms): 9 s on one shared H100.", "rev-vdW-DF2 force constants of an adsorbate by finite differences in our DFT code (101 atoms): 1,330 s on 16 vCPUs (Intel Xeon)."]}